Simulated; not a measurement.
{"film": "amorphous In–Ga–Zn oxide (In:Ga:Zn = 2:1:3)", "defect": "one added H", "method": "Plane-wave PAW DFT in VASP 6.6.1, with the potentials In_d, Ga_d_GW, Zn, O and H, at 450 eV, in a periodic amorphous cell of about 72 metal atoms, made self-consistent at the one k-point (¼, ¼, ¼). Each run begins with a rough one in PBEsol, which in a charged cell gives a BRMIX warning, as it starts from neutral atoms. Every run is a single point at a structure that r²SCAN relaxed in our DFT code, in a cell that a learned potential had quenched. A defect's structure is a minimum from a search about one site. It needn't be the lowest there, nor its charge the stable one. The cell has one defect for about 100 O, and a uniform background cancels any charge. Its O are matched to the perfect film's by the least movement, which also names any vacant site, and a distance from the defect is from the nearest of that site and its H. The O K edge is the absorption of X-rays by one O's 1s electron, in the dipole approximation, as the mean of three polarisations. The cell is made self-consistent, without spin, with a whole 1s electron or half of one taken from that O and from the cell, in the meta-GGA r²SCAN or LAK. With that density held, the empty levels are found at four special k-points. A line's energy is its level, plus the cost in total energy of the whole hole in the same functional, plus one constant for each method, which puts crystalline ZnO's highest peak at 537.6 eV, the median of seven published spectra, which span 1.1 eV. Lines are Gaussians, 1 eV wide at half height, and there are no vibrations or excitations of a second electron. Everything is for 528 to 548 eV. The edge is where the cross-section first reaches 0.25 Mb, the mean energy is weighted by it, and a peak is a maximum that stands out by 3% of the highest. An initial-state shift is the depth of r²SCAN's 1s level with no hole, less the mean in the perfect cell. For that, the levels of the half of the atoms that lie furthest from the defect are aligned with the perfect cell's. The O is the hydroxyl's, or at a vacancy the one within 4 Å whose level the vacancy changes most, up or down. It's compared with the O at the same site of the perfect film. A film's spectrum would be the mean over all its O. The initial-state shifts aren't corrected for the charged defect's periodic images or background. In, Ga and Zn count as bonded to O within 2.65, 2.35 and 2.5 Å, and to H within 2.45, 2.2 and 2.25, and H to O within 1.3.", "film's_making": "The film is modelled by 7 cubic, periodic and stoichiometric cells of 162 atoms, with no surface and no hydrogen of their own. A learned potential cooled each from a melt, at 10 K/ps from 1,900 to 700 K, at no pressure. 3 more of this film's cells were dropped for beginning to crystallise. r²SCAN relaxed the cells to zero pressure, though a cube keeps a shear stress of about 1 GPa, and aged them: it put a vacancy (neutral, and +2) or a proton at each O, or a hydride beside each metal atom, relaxed, undid that and relaxed again, and kept any form that was over 0.04 eV lower with no O–O or metal–metal bond. A wider search can still find lower ones. A sputtered or ALD film isn't made so, and its structure may differ.", "known_errors": "At three sites in r²SCAN with a whole hole, a 3×3×3 mesh in place of the four k-points changed the cross-section by 1% on average, and moved the edge and peaks by at most 0.1 eV, though a faint peak can come or go. No larger cell was tried, and no second code has repeated a spectrum.", "lab_check": "Six measured peaks of crystalline β-Ga₂O₃, In₂O₃ and Mg(OH)₂ were compared with our nearest ones. On the scale that we had fixed beforehand, from the highest peaks of ZnO and MgO, r²SCAN's with a whole hole were 1.0 eV off on average, or 30% of the peaks' spacing, which misses our bar of 15%. That matched different peaks of MgO, so after seeing the spectra we set the scale here on ZnO alone. On it the miss is 0.5 eV (15%) with a whole hole in either functional, which is no fresh test. Half a hole does as well on the oxides, but gives no separate first peak in the hydroxide. The heights weren't checked, and we found no measured spectrum of a film like these or of a defect.", "series": "O K edges: added H atoms in amorphous In–Ga–Zn oxide (In:Ga:Zn = 2:1:3)", "cell": {"name": "cell 1, site 112", "atoms_with_no_defect": "In24 Ga12 Zn36 O90", "side_Å": 12.56, "film's_density_g/cm³": 6.06}, "charge": "+1", "hydrogen_is": "a hydroxyl", "atoms_within_4_Å_of_the_defect_or_described_below,_by_their_numbers_in_this_cell,_xyz_in_Å": "H 162: 0.00 0.00 0.00; O 158: 0.44 0.82 -0.32; O 98: -1.06 -1.34 0.51; Ga 30: 2.31 0.52 -0.21; In 9: -1.45 1.59 1.39; O 89: -0.15 -0.83 -2.42; O 112: -0.06 0.45 2.58; In 10: 0.00 -2.46 -1.02; In 15: -1.25 1.06 -2.30; O 100: 2.47 -0.60 1.24; In 3: -0.22 -1.82 2.44; O 136: -2.03 2.25 -0.74; Zn 54: 1.86 0.63 2.58; Ga 33: -2.92 -1.41 0.82; O 103: -3.15 0.39 1.07; O 110: 0.54 -3.42 0.89; Zn 36: 1.51 3.20 0.56; O 134: -0.32 3.38 1.23; O 113: 3.20 -0.07 -1.70; O 145: 3.00 2.15 0.17; O 140: 0.58 1.83 -3.19; In 4: 1.74 0.09 -3.35; O 142: 1.96 -2.92 -1.65", "O": "atom 158", "is": "a hydroxyl's O", "neighbours_(and_how_many_O_each_metal_has)": "Ga at 1.90 Å (4 O), In at 2.61 Å (6 O); H at 0.984 Å", "from_the_defect_Å": 0.98, "in_the_perfect_film": "Ga at 1.85 Å (4 O), In at 2.22 Å (5 O), In at 2.34 Å (6 O)", "moved_from_there_Å": 0.22, "initial-state_shift_in_r²SCAN_eV": 0.75, "of_which_the_change_from_the_perfect_film_eV": 1.12, "absorption_in_the_perfect_film": {"cross-section_in_Mb_at_every_0.5_eV_from_528_eV": {"r²SCAN, whole hole": "0.00 0.00 0.00 0.00 0.01 0.05 0.14 0.37 0.68 0.85 0.84 0.75 0.62 0.54 0.56 0.60 0.61 0.71 0.85 0.84 0.83 0.92 0.90 0.76 0.64 0.52 0.40 0.34 0.33 0.32 0.31 0.30 0.32 0.33 0.32 0.30 0.30 0.32 0.31 0.30 0.30", "r²SCAN, half a hole": "0.00 0.00 0.00 0.01 0.04 0.10 0.22 0.41 0.60 0.76 0.87 0.82 0.68 0.63 0.64 0.60 0.67 0.87 0.94 0.89 0.99 1.18 1.19 1.05 0.87 0.64 0.51 0.46 0.43 0.40 0.39 0.39 0.40 0.39 0.36 0.34 0.37 0.37 0.35 0.34 0.31", "LAK, whole hole": "0.00 0.00 0.00 0.00 0.02 0.06 0.16 0.40 0.68 0.81 0.80 0.70 0.59 0.53 0.55 0.57 0.58 0.69 0.82 0.82 0.80 0.88 0.87 0.74 0.63 0.53 0.41 0.34 0.32 0.32 0.30 0.29 0.31 0.32 0.32 0.30 0.30 0.31 0.30 0.29 0.30"}, "peaks_in_eV_(and_Mb)": {"r²SCAN, whole hole": "532.7 (0.86), 537.2 (0.86), 538.7 (0.94), 544.5 (0.33)", "r²SCAN, half a hole": "533.1 (0.88), 536.9 (0.95), 538.7 (1.21)", "LAK, whole hole": "532.7 (0.82), 537.2 (0.84), 538.7 (0.90), 544.5 (0.32)"}, "edge_eV": {"r²SCAN, whole hole": 531.28, "r²SCAN, half a hole": 531.08, "LAK, whole hole": 531.22}, "mean_energy_eV": {"r²SCAN, whole hole": 538.17, "r²SCAN, half a hole": 538.38, "LAK, whole hole": 538.16}}, "absorption_with_the_defect": {"cross-section_in_Mb_at_every_0.5_eV_from_528_eV": {"r²SCAN, whole hole": "0.00 0.00 0.00 0.00 0.00 0.00 0.00 0.01 0.03 0.08 0.23 0.49 0.68 0.73 0.74 0.73 0.78 0.93 1.03 0.98 0.82 0.88 1.14 1.22 1.18 1.05 0.79 0.61 0.49 0.36 0.27 0.26 0.27 0.28 0.27 0.31 0.35 0.37 0.35 0.32 0.32", "r²SCAN, half a hole": "0.00 0.00 0.00 0.00 0.00 0.00 0.00 0.02 0.05 0.12 0.27 0.42 0.52 0.62 0.69 0.66 0.66 0.69 0.72 0.76 0.79 0.86 0.96 1.12 1.46 1.60 1.44 1.21 0.88 0.56 0.42 0.39 0.38 0.35 0.36 0.39 0.42 0.41 0.38 0.37 0.37", "LAK, whole hole": "0.00 0.00 0.00 0.00 0.00 0.00 0.00 0.00 0.02 0.07 0.20 0.45 0.66 0.73 0.74 0.73 0.77 0.89 1.01 1.02 0.85 0.82 1.07 1.20 1.14 1.07 0.82 0.62 0.50 0.39 0.29 0.25 0.26 0.27 0.27 0.28 0.33 0.36 0.36 0.33 0.31"}, "peaks_in_eV_(and_Mb)": {"r²SCAN, whole hole": "537.1 (1.03), 539.4 (1.23), 546.5 (0.37)", "r²SCAN, half a hole": "540.4 (1.60), 546.1 (0.43)", "LAK, whole hole": "537.2 (1.04), 539.4 (1.20), 546.7 (0.36)"}, "edge_eV": {"r²SCAN, whole hole": 533.05, "r²SCAN, half a hole": 532.94, "LAK, whole hole": 533.12}, "mean_energy_eV": {"r²SCAN, whole hole": 539.19, "r²SCAN, half a hole": 539.84, "LAK, whole hole": 539.24}}, "change_from_the_perfect_film_eV": {"edge": {"r²SCAN, whole hole": 1.77, "r²SCAN, half a hole": 1.87, "LAK, whole hole": 1.91}, "mean energy": {"r²SCAN, whole hole": 1.02, "r²SCAN, half a hole": 1.46, "LAK, whole hole": 1.07}}, "run_times": ["r²SCAN ground state, with core levels and field gradients, in VASP, 2 runs (162 to 163 atoms): 620 to 709 s each on 16 vCPUs (AMD EPYC, Intel Xeon).", "r²SCAN single point with a core hole, and its absorption at that density, in VASP, 2 runs (162 to 163 atoms): 1,836 to 1,977 s each on 16 vCPUs (AMD EPYC, Intel Xeon).", "r²SCAN single point with half a core hole, and its absorption at that density, in VASP, 2 runs (162 to 163 atoms): 1,946 to 1,980 s each on 16 vCPUs (AMD EPYC, Intel Xeon).", "LAK single point with a core hole, and its absorption at that density, in VASP, 2 runs (162 to 163 atoms): 1,948 to 2,152 s each on 16 vCPUs (Intel Xeon).", "LAK ground state, with core levels and field gradients, in VASP, 2 runs (162 to 163 atoms): 606 to 733 s each on 16 vCPUs (AMD EPYC)."]}